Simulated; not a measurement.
{"material": "amorphous SiO₂/largely crystalline HfO₂ with an oxide layer of 75% La and 25% Al", "family": "dipole layers between amorphous silica and largely crystalline hafnia", "design": {"dopant": "La", "codopant": "Al", "share": 25}, "added_cations_1e14_per_cm2": {"Al": 1.81, "La": 5.44}, "method": "Learned potentials made this structure. NEP89 quenched the two films, and PET-MAD relaxed them, and then, with every mass set to 25 u, melted the middle of the stack at 5000 K, held it at 3200 K for 4.5 ps, cooled it to 1400 K in 9 ps and then to 100 K, and relaxed it. r²SCAN at 500 eV (PAW, Γ point, dipole correction) then relaxed it for up to 12 steps, towards 0.12 eV/Å. Atoms tagged 0 stayed where the potentials put them, and those tagged 2 moved as one body. The undoped stacks' and crystalline oxides' values were calculated beforehand in the DFT code, with the same PAW files. A threshold shift is the vacuum step of a blank, which is the same stack with a layer of HfO₂, less this stack's.", "check_against_measurements": "This method missed its check: for six elements, differences between mean shifts were 0.32 V off, where 0.25 was allowed and predicting no change gives 0.44. That supports a large change's direction, and not its size. The other quantities are unchecked. Measured with Al alone, in other stacks: +40 mV for each 10¹⁴/cm² (Suarez-Segovia et al., IEEE Electron Device Letters), and +0.12 V for 0.56 nm of its oxide (Zheng et al., IEEE Transactions on Electron Devices, 2022).", "limits": "There is no silicon channel, gate metal or fixed charge, and the layer was put at the interface by hand. The potentials have no explicit long-range electrostatics. PET-MAD's energies favour large dipoles more than r²SCAN's do, so it probably exaggerates differences between layers. The slab's free faces can set its gap. The melt's height is fixed by an assumed volume for each oxide, which the added thickness mostly repeats.", "note": "This is one small glass. Its step scatters from glass to glass by 0.6 to 1.2 V, depending on the layer, so only the mean of many is a prediction. A state's shares are as the DFT code divides it among the atoms, and another division would give other shares.", "zero_of_the_shifts": "The blank only adds HfO₂ to HfO₂, which should shift nothing, yet its vacuum step lies 0.26 ± 0.05 V from that of the stack with no layer, for an unknown cause. So the zero of these shifts is unsure by about that much, and those from the blank were mostly more negative than the measured ones.", "threshold_shift_of_all_cells_V": {"mean": -0.486, "standard_error": 0.073, "cells": 128, "mean_from_the_stack_with_no_layer": -0.221}, "r2SCAN": {"vacuum_step_hafnia_less_silica_eV": -1.125, "slab_gap_eV": 4.317, "highest_filled_state_shares": {"O": 0.96, "Si": 0.01, "Hf": 0.02, "Al": 0.0, "La": 0.01}, "lowest_empty_state_shares": {"O": 0.39, "Si": 0.0, "Hf": 0.56, "Al": 0.0, "La": 0.04}, "threshold_shift_V": -0.483, "largest_force_left_eV_per_angstrom": 0.069, "dopants": {"Al": {"effective_coordination_number": 4.69, "oxygen_bond_angstrom": 1.83, "share_of_its_oxygens_on_Si": 0.2, "share_of_its_oxygens_on_Hf": 0.8}, "La": {"effective_coordination_number": 5.13, "oxygen_bond_angstrom": 2.417, "share_of_its_oxygens_on_Si": 0.41, "share_of_its_oxygens_on_Hf": 0.63}}, "Si_O_Si_bridges": 42, "oxygens_on_one_Si": 12, "O_O_bonds": 0}, "structure_from_the_learned_potentials": {"cell_angstrom": [10.5, 10.5, 29.0], "elements": "O O O Si O Si O Si O O O Si Si O Si O Si O O Si O O O Si Si O O O Si Si O Si O Si O Si O Si O Si O O Si O Si O O O O Si O O O O O O O O O O Si O Si O Si O O O O O Si O Hf Hf O Hf O O O O O O Hf O Hf Hf O Hf O Hf O O O O O Hf Hf Hf O O Hf O Hf O O O O Hf Hf O O O Hf O O O Hf O O Hf O O O Hf O O O O O O Hf O Hf O O O Hf O O Hf O O Hf O Al O La O La O Al O O O O O La O O La La O O La", "tags": "11101001101000111110100100000011100101010110010010110101001111001000111022211212212212111122111211121212112121212212112221222121211121221212122111111111111111111111", "positions_angstrom": [[2.376, 5.628, 9.769], [3.592, 9.408, 12.05], [4.685, 0.335, 9.875], [3.048, 6.274, 8.449], [5.604, 5.652, 9.868], [3.704, 4.766, 5.984], [3.866, 1.414, 7.494], [4.296, 10.413, 16.146], [8.683, 7.774, 11.26], [5.513, 8.206, 5.369], [9.043, 4.942, 12.555], [8.765, 9.824, 6.302], [5.03, 0.634, 8.311], [2.208, 0.648, 5.545], [10.205, 7.436, 10.87], [10.197, 4.556, 16.603], [5.639, 7.078, 9.016], [6.774, 9.29, 12.275], [8.198, 1.391, 9.856], [8.962, 6.721, 6.493], [4.547, 4.781, 12.241], [8.94, 5.704, 7.772], [10.147, 10.12, 5.457], [0.903, 4.86, 9.991], [7.987, 1.631, 8.288], [7.657, 6.452, 5.522], [0.04, 3.918, 8.93], [5.44, 9.821, 7.419], [5.764, 9.775, 5.812], [8.961, 4.293, 8.569], [0.526, 7.052, 12.24], [7.093, 7.974, 11.426], [2.904, 1.381, 11.689], [3.611, 1.467, 5.894], [2.461, 5.691, 5.381], [5.854, 5.245, 11.453], [8.666, 0.412, 7.491], [9.331, 1.082, 10.905], [1.766, 6.825, 7.627], [0.925, 9.892, 9.225], [6.324, 6.992, 7.566], [8.213, 4.35, 9.981], [3.41, 9.094, 13.65], [6.371, 1.542, 8.361], [6.106, 6.777, 5.961], [9.001, 0.118, 12.151], [8.414, 3.063, 7.639], [5.112, 5.533, 5.558], [2.397, 9.964, 9.804], [1.471, 6.856, 6.018], [6.407, 8.134, 9.952], [0.22, 8.587, 9.862], [4.819, 0.511, 5.217], [1.258, 4.128, 11.355], [8.879, 8.308, 6.898], [3.95, 10.343, 14.548], [3.632, 4.993, 7.604], [3.628, 3.132, 5.571], [10.319, 6.071, 10.041], [0.135, 0.647, 10.024], [7.578, 10.476, 13.079], [6.488, 6.613, 12.088], [1.202, 9.896, 5.964], [1.726, 8.403, 5.484], [8.421, 3.917, 11.532], [1.096, 9.805, 7.568], [4.09, 7.516, 8.647], [7.354, 10.024, 5.485], [9.404, 2.573, 11.658], [3.113, 0.474, 17.111], [3.42, 0.091, 10.9], [10.402, 6.494, 5.751], [4.272, 9.521, 23.349], [9.529, 9.516, 23.361], [5.419, 0.768, 23.783], [6.148, 1.148, 18.15], [1.361, 2.318, 15.114], [0.493, 2.516, 21.964], [2.208, 6.311, 15.598], [5.745, 6.02, 21.964], [5.415, 4.27, 23.778], [7.367, 5.66, 17.946], [4.268, 6.017, 23.348], [8.275, 2.516, 21.778], [0.419, 4.163, 18.437], [1.61, 0.768, 22.246], [7.001, 4.322, 20.184], [8.484, 5.746, 16.148], [3.743, 4.224, 14.908], [8.234, 6.168, 19.723], [0.496, 9.517, 21.966], [8.27, 6.019, 21.777], [9.635, 7.54, 19.847], [1.786, 4.133, 20.113], [7.056, 4.611, 15.326], [1.605, 7.766, 22.242], [8.476, 2.7, 19.709], [5.698, 4.429, 18.593], [7.074, 7.832, 20.103], [2.979, 0.772, 23.722], [1.927, 4.163, 15.699], [0.172, 7.762, 23.776], [2.86, 5.849, 19.623], [5.415, 7.768, 23.78], [4.372, 6.034, 18.21], [2.029, 0.924, 19.856], [8.233, 0.768, 23.74], [8.376, 9.009, 16.206], [4.27, 2.517, 23.351], [4.759, 2.829, 17.933], [3.018, 6.014, 21.76], [10.206, 9.699, 18.833], [1.606, 4.266, 22.244], [3.024, 9.528, 21.761], [7.516, 0.809, 20.0], [5.75, 9.521, 21.969], [0.896, 7.871, 15.713], [4.731, 0.885, 19.52], [2.975, 4.269, 23.717], [9.527, 2.513, 23.361], [0.49, 6.015, 21.961], [4.286, 4.252, 20.012], [8.23, 7.768, 23.734], [6.86, 4.268, 22.26], [0.172, 4.265, 23.779], [5.583, 0.924, 16.221], [3.022, 2.515, 21.76], [9.48, 4.521, 19.787], [2.976, 7.77, 23.712], [1.647, 8.566, 17.465], [8.455, 9.407, 19.645], [7.255, 7.392, 15.83], [9.524, 6.014, 23.36], [7.88, 9.923, 14.55], [8.229, 4.267, 23.734], [8.279, 9.525, 21.778], [3.277, 2.498, 19.453], [0.176, 0.765, 23.781], [1.977, 7.72, 20.08], [6.864, 0.769, 22.264], [10.044, 2.253, 18.612], [5.749, 2.518, 21.97], [6.86, 7.769, 22.261], [9.806, 6.701, 14.759], [10.272, 5.824, 13.332], [1.202, 6.052, 18.444], [1.237, 2.38, 12.836], [9.642, 7.47, 17.18], [0.808, 0.735, 17.152], [4.663, 8.975, 16.823], [0.445, 7.85, 18.648], [6.818, 1.375, 13.158], [10.243, 9.667, 15.803], [4.228, 7.7, 13.903], [6.811, 3.938, 11.89], [2.108, 3.275, 17.686], [5.752, 3.075, 14.224], [7.512, 9.912, 17.817], [1.901, 8.754, 14.158], [2.809, 6.012, 12.915], [3.282, 9.539, 19.215], [7.25, 2.799, 18.138], [1.053, 4.694, 13.849], [4.933, 6.838, 15.968]]}, "structure_after_r2SCAN": {"cell_angstrom": [10.5, 10.5, 29.0], "elements": "O O O Si O Si O Si O O O Si Si O Si O Si O O Si O O O Si Si O O O Si Si O Si O Si O Si O Si O Si O O Si O Si O O O O Si O O O O O O O O O O Si O Si O Si O O O O O Si O Hf Hf O Hf O O O O O O Hf O Hf Hf O Hf O Hf O O O O O Hf Hf Hf O O Hf O Hf O O O O Hf Hf O O O Hf O O O Hf O O Hf O O O Hf O O O O O O Hf O Hf O O O Hf O O Hf O O Hf O Al O La O La O Al O O O O O La O O La La O O La", "tags": "11101001101000111110100100000011100101010110010010110101001111001000111022211212212212111122111211121212112121212212112221222121211121221212122111111111111111111111", "positions_angstrom": [[2.383, 5.64, 9.767], [3.738, 9.453, 11.983], [4.712, 0.373, 9.868], [3.048, 6.274, 8.449], [5.667, 5.705, 9.856], [3.704, 4.766, 5.984], [3.866, 1.414, 7.494], [4.554, 10.644, 16.039], [8.721, 7.838, 11.213], [5.513, 8.206, 5.369], [9.131, 5.014, 12.546], [8.765, 9.824, 6.302], [5.03, 0.634, 8.311], [2.208, 0.648, 5.545], [10.237, 7.488, 10.815], [10.401, 4.802, 16.546], [5.652, 7.125, 9.014], [6.842, 9.378, 12.259], [8.212, 1.411, 9.851], [8.962, 6.721, 6.493], [4.578, 4.906, 12.188], [8.94, 5.704, 7.772], [10.147, 10.12, 5.457], [0.905, 4.886, 9.968], [7.987, 1.631, 8.288], [7.657, 6.452, 5.522], [0.04, 3.918, 8.93], [5.44, 9.821, 7.419], [5.764, 9.775, 5.812], [8.961, 4.293, 8.569], [0.608, 7.135, 12.156], [7.136, 8.065, 11.391], [2.908, 1.393, 11.675], [3.611, 1.467, 5.894], [2.461, 5.691, 5.381], [5.91, 5.337, 11.442], [8.666, 0.412, 7.491], [9.379, 1.153, 10.872], [1.766, 6.825, 7.627], [0.952, 9.942, 9.212], [6.324, 6.992, 7.566], [8.225, 4.386, 9.982], [3.6, 9.229, 13.591], [6.371, 1.542, 8.361], [6.106, 6.777, 5.961], [9.073, 0.185, 12.115], [8.414, 3.063, 7.639], [5.112, 5.533, 5.558], [2.422, 9.99, 9.797], [1.471, 6.856, 6.018], [6.415, 8.21, 9.928], [0.238, 8.634, 9.812], [4.819, 0.511, 5.217], [1.24, 4.156, 11.327], [8.879, 8.308, 6.898], [4.152, 10.494, 14.459], [3.632, 4.993, 7.604], [3.628, 3.132, 5.571], [10.333, 6.108, 10.005], [0.175, 0.715, 9.984], [7.634, 10.61, 13.007], [6.543, 6.707, 12.072], [1.202, 9.896, 5.964], [1.726, 8.403, 5.484], [8.467, 3.994, 11.537], [1.096, 9.805, 7.568], [4.09, 7.516, 8.647], [7.354, 10.024, 5.485], [9.429, 2.638, 11.631], [3.374, 0.741, 16.981], [3.452, 0.13, 10.873], [10.402, 6.494, 5.751], [4.6, 9.842, 23.216], [9.856, 9.838, 23.228], [5.746, 1.089, 23.65], [6.429, 1.436, 18.011], [1.46, 2.481, 15.086], [0.82, 2.837, 21.831], [2.36, 6.466, 15.44], [6.072, 6.341, 21.83], [5.742, 4.592, 23.645], [7.628, 5.976, 17.858], [4.596, 6.339, 23.215], [8.602, 2.838, 21.645], [0.7, 4.435, 18.35], [1.937, 1.089, 22.113], [7.296, 4.629, 20.05], [8.677, 5.964, 16.06], [3.876, 4.325, 14.792], [8.553, 6.481, 19.598], [0.823, 9.839, 21.832], [8.597, 6.341, 21.644], [9.944, 7.849, 19.757], [2.097, 4.437, 19.983], [7.107, 4.909, 15.356], [1.932, 8.088, 22.109], [8.748, 3.002, 19.578], [5.99, 4.716, 18.463], [7.387, 8.149, 19.967], [3.306, 1.094, 23.588], [2.089, 4.335, 15.6], [0.499, 8.084, 23.643], [3.154, 6.15, 19.485], [5.742, 8.09, 23.646], [4.65, 6.325, 18.078], [2.331, 1.226, 19.735], [8.56, 1.09, 23.606], [8.613, 9.268, 16.107], [4.597, 2.839, 23.217], [5.045, 3.113, 17.802], [3.345, 6.336, 21.626], [10.495, 9.974, 18.703], [1.933, 4.587, 22.11], [3.351, 9.85, 21.628], [7.793, 1.121, 19.881], [6.077, 9.842, 21.836], [1.081, 8.044, 15.629], [5.03, 1.173, 19.384], [3.302, 4.591, 23.584], [9.854, 2.835, 23.227], [0.817, 6.336, 21.827], [4.584, 4.551, 19.872], [8.557, 8.09, 23.601], [7.188, 4.59, 22.127], [0.499, 4.586, 23.645], [5.814, 1.199, 16.073], [3.35, 2.837, 21.627], [9.766, 4.82, 19.673], [3.303, 8.091, 23.578], [1.904, 8.815, 17.311], [8.746, 9.716, 19.527], [7.524, 7.641, 15.724], [9.851, 6.336, 23.226], [7.975, 10.158, 14.503], [8.556, 4.589, 23.601], [8.606, 9.847, 21.645], [3.569, 2.79, 19.315], [0.503, 1.086, 23.648], [2.27, 8.027, 19.939], [7.192, 1.091, 22.13], [10.324, 2.531, 18.525], [6.076, 2.84, 21.837], [7.187, 8.091, 22.128], [9.978, 6.869, 14.663], [10.381, 5.923, 13.263], [1.479, 6.336, 18.327], [1.272, 2.454, 12.805], [9.877, 7.715, 17.094], [1.05, 0.976, 17.039], [4.974, 9.249, 16.762], [0.739, 8.13, 18.545], [6.88, 1.51, 13.031], [10.464, 9.876, 15.649], [4.434, 7.858, 13.868], [6.868, 4.057, 11.926], [2.369, 3.521, 17.577], [5.876, 3.213, 14.24], [7.799, 10.229, 17.704], [2.084, 8.883, 14.046], [2.913, 6.202, 12.91], [3.564, 9.829, 19.071], [7.537, 3.082, 17.994], [1.164, 4.815, 13.788], [5.276, 7.066, 15.863]]}, "run_times": ["melt and quench of 2 cells with the learned potential PET-MAD, 64 runs (164 atoms): 2,437 to 4,564 s each on 4 vCPUs (AMD EPYC, Intel Xeon).", "r²SCAN relaxation, 128 runs (164 atoms): 139 to 1,220 s each on 16 vCPUs (AMD EPYC, Intel Xeon).", "HSE06 single point, 4 runs (164 atoms): 522 to 1,167 s each on 16 vCPUs (AMD EPYC, Intel Xeon)."]}